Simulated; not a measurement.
{"formula": "K3TlPa2Te6", "space_group": "C2/m", "property": "refractive index and optical absorption", "method": {"name": "r²SCAN+rVV10 by independent particles, moved to HSE06's gap, without excitons, local fields, phonons or spin–orbit coupling", "program": "dft", "known_error": "We have no test on magnets, and in our tests on 54 other crystals with direct gaps over 1.2 eV, it missed the refractive index measured below the gap by 3% on average."}, "notes": ["Spin–orbit coupling, which is left out, splits a partly filled f shell, and may change the gap and this spectrum markedly.", "The onsets share the error of HSE06's gap. We have no test on such magnets, and in our tests on four magnetic dioxides of actinides HSE06 missed the measured gap by 0.3 eV on average.", "The remaining notes are on the crystal's structure and ground state.", "Few compounds of Pa have been made, so a missing competing phase is likelier than usual.", "A partly filled 5f shell has several states in r²SCAN, and a calculation can end in one that is up to 0.1 eV per atom above the lowest, with another gap and another ranking of the magnetic orders.", "With moments on an open 5f shell, the gap in r²SCAN+rVV10 was typically one to two thirds of HSE06's in our tests, both without spin–orbit coupling, which may narrow them.", "With spin–orbit coupling a gap in r²SCAN+rVV10 is usually too narrow, so it needn't be nearer the real one than the gap without.", "r²SCAN+rVV10 can choose the wrong magnetic order, or give one to a crystal that really has none."], "caution": "Some of these results are doubtful; see the notes after them.", "structure": {"cell": {"a": 20.693, "b": 4.591, "c": 9.804, "beta": 104.02}, "sites": [["K", "2a", 0, 0, 0], ["K", "4i", 0.3462, 0, 0.6619], ["Tl", "2c", 0, 0, 0.5], ["Pa", "4i", 0.3344, 0, 0.1672], ["Te", "4i", 0.173, 0, 0.6245], ["Te", "4i", 0.1756, 0, 0.0618], ["Te", "4i", 0.4805, 0, 0.2409]], "relaxed_in": "r²SCAN+rVV10", "starting_structure": "a calculated one from the Alexandria database"}, "values": {"refractive_index_at_long_wavelengths": 2.49, "electronic_permittivity": 6.22, "refractive_index_at_589_nm": 2.76, "refractive_index_at_589_nm_by_polarisation": {"at 35° from c": 2.49, "at 6° from b": 2.82, "at 49° from a": 2.94}, "birefringence_at_long_wavelengths": 0.279, "birefringence_at_589_nm": 0.447, "abbe_number": null, "onset_of_direct_absorption_at_1_per_μm_eV": 1.83, "onset_above_band_gap_eV": 0.49, "onset_of_direct_absorption_at_10_per_μm_eV": 2.85, "direct_absorption_at_589_nm_per_μm": 1.5, "efficiency_of_an_ideal_solar_cell_0.5_μm_thick_by_direct_absorption_percent": 17.3}, "ground_state": {"method": "r²SCAN+rVV10", "program": "dft", "energy_above_hull_meV_per_atom": 30, "magnetic_order": "antiferromagnetic"}, "notes_on_the_results": {"notes": ["Every transition is moved up by 0.89 eV, which makes the least direct gap 1.62 eV, as in HSE06. The band gap in HSE06 is 1.35 eV, and without phonons nothing is absorbed between the two.", "The transition across r²SCAN+rVV10's least direct gap is forbidden or nearly so: its Kane energy 2|p|²/m is under 0.01 eV. The first transition at that point whose mean Kane energy is 1 eV or more lies 2.04 eV higher.", "Some polarisation reaches 1 per μm at 1.67 eV, and at 2.77 eV all of them do, a spread of 1.11 eV. The first polarisation lies at 47° from b and the last at 37° from c, 90° apart. In between, the strongest absorption falls back to 1.0 per μm, at 1.75 eV.", "Up to 9 eV, the mean ε₂, smoothed by 0.1 eV, has peaks of 7.5 at 3.9 eV and 9.3 at 5.6 eV.", "Light of 589 nm lies above the direct gap, so the index there is the real part of a complex one, which we haven't tested and which can change fast with the wavelength. The mean index rises by 0.2291 from 656 to 486 nm, for an Abbe number of 7.7, which doesn't count, since the crystal absorbs at or near those wavelengths.", "Sunlight (AM1.5G) offers 34.8 mA/cm² above the band gap of 1.35 eV, of which a film 500 nm thick on a mirror, with no reflection at its front, absorbs 18.2 by direct transitions. With only the radiative loss of a perfect absorber with that gap, a film's efficiency would be 17.3%. That is as uncertain as the absorption near the edge.", "The shift exceeds the gap that it corrects, so the strength of the absorption near the edge is uncertain. Where that absorption is strong, the index is uncertain too, even at long wavelengths. In a magnet one shift for all transitions is crude, and those within an ion's own shell, which colour many such crystals, are missing. With Tl and Pa, spin–orbit coupling could lower the edge by anything from almost nothing to about 1.2 eV, and no value from this spectrum is corrected for that. If p, d or f levels of Tl, Pa and Te form a band edge, spin–orbit coupling mixes them, which can brighten a weak or forbidden transition, though not one that parity forbids, and can shrink the spread between polarisations. r²SCAN+rVV10 misplaces the f levels of Pa, so the transitions from or to them are unreliable.", "The remaining notes are on the crystal's structure and ground state.", "The ground state's moments on protactinium are the spins alone, without the orbital moments that spin–orbit coupling brings. The real moments on protactinium, and their order, may be quite different, or they may vanish.", "The ground state's band edges weren't searched for again with spin–orbit coupling, so its gap with that may be too wide."]}, "run_times": {"this_property": ["HSE06 single point with band energies, 2 runs (24 atoms, 8 k-points, bands at 5 k-points, spin-polarised): 27 to 65 min each on 32 vCPUs (Intel Xeon).", "PBEsol+U single point, 2 runs (24 atoms, 4 k-points, spin-polarised): 32 s to 19 min each on 4 vCPUs (Intel Xeon).", "PBEsol+U search for the lowest filling of the orbitals (24 atoms, 4 k-points, spin-polarised, light settings): 19 min on 4 vCPUs (Intel Xeon).", "r²SCAN+rVV10 single point with independent-particle optics, with its SCF unconverged, 2 runs (24 atoms, 48 k-points, spin-polarised): 14 min (1 k-point for the optics, 89 empty bands) and 20 min (200 empty bands) on 16 vCPUs (Intel Xeon).", "r²SCAN+rVV10 single point with independent-particle optics, 2 runs (24 atoms, 48 k-points, spin-polarised): 28 min (1 k-point for the optics, 89 empty bands) and 93 min (200 empty bands, k·p interpolation between the k-points) on 32 vCPUs (Intel Xeon).", "Together these used 125 vCPU-hours."]}}